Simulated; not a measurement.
{"formula": "K4ZnAs2", "space_group": "R-3m", "property": "point defect", "of": {"defect": "K on Zn's site"}, "method": {"name": "r²SCAN+rVV10 supercell at one k-point, searched from several starting structures in PBEsol, corrected for its size, and set against HSE06's band edges", "program": "VASP 6.6.1, with our DFT code for the band edges and the permittivity, and pydefect 0.10.1 for the correction"}, "notes": ["Charges from +3 to −1 were calculated, in a supercell of 56 atoms whose images lie 11.4 Å apart. There, at one mean-value k-point, away from Γ, VASP relaxed 17 defect structures with PBEsol, and then, with r²SCAN+rVV10, the best at each charge that the defect held. A relaxation stops, often at its first step in the second functional, once it is predicted to gain under 4 meV more in the first or 8 meV in the second, and that gain is counted. One that runs out of steps may have up to 50 meV left. The size correction (after Kumagai and Oba) uses a static permittivity of 6.4 to 10.3 by axis.", "The remaining notes are on the crystal's structure and ground state.", "The gap in r²SCAN+rVV10 is typically 20 to 30% too narrow, by our tests."], "caution": "Some of these results are doubtful; see the notes after them.", "structure": {"cell": {"a": 5.69, "c": 26.706}, "sites": [["K", "6c", 0, 0, 0.2085], ["K", "6c", 0, 0, 0.3829], ["Zn", "3a", 0, 0, 0], ["As", "6c", 0, 0, 0.0854]], "relaxed_in": "r²SCAN+rVV10", "starting_structure": "a measured one from the Crystallography Open Database"}, "values": {"host_band_gap_eV": 1.43, "stable_charges": [2, 1, 0], "transition_levels": [{"charges": "+2/+1", "above_valence_band_eV": 0.45, "below_conduction_band_eV": 0.98}, {"charges": "+1/0", "above_valence_band_eV": 1.09, "below_conduction_band_eV": 0.34}], "formation_energy_with_fermi_level_at_valence_band_top_eV": {"+3": -0.19, "+2": -0.57, "+1": -0.12, "0": 0.97, "-1": 2.42}, "formation_energy_with_fermi_level_in_mid_gap_eV": 0.59, "growth_for_these_energies": {"favours_the_defect": "most", "chemical_potentials_from_elements_at_0_K_eV": {"K": -0.32, "Zn": -0.89}, "in_equilibrium_with": ["solid K₃As from the Materials Project", "solid K₅As₄ from the Materials Project"]}, "opposite_growth": {"chemical_potentials_from_elements_at_0_K_eV": {"K": -0.27, "Zn": -0.09}, "in_equilibrium_with": ["solid KZnAs from the Materials Project", "solid KZn₁₃ from the Materials Project"], "adds_to_formation_energy_eV": 0.75}, "unpaired_electrons": {"+2": 1, "+1": 0, "0": 1}}, "ground_state": {"method": "r²SCAN+rVV10", "program": "our DFT code", "energy_above_hull_meV_per_atom": 0, "magnetic_order": "none"}, "notes_on_the_results": {"notes": ["Aligned by the mean electrostatic potential, HSE06's valence-band top lies 0.21 eV below r²SCAN+rVV10's, and its conduction-band bottom 0.13 eV above r²SCAN+rVV10's, whose gap is 1.09 eV with the supercell's settings. Unless it is said below, a deep level stays put while those edges move, so its depth changes by that edge's shift.", "No negative state was found to be stable in the gap (though the crossing (0/−1) lies only 0.02 eV inside the conduction band).", "At a charge of 0, with one unpaired electron and 75% of the atoms' spin on two As, it has 3 As at 3.24 to 3.85 Å, 2 Zn at 3.50 to 3.59 Å and 4 K at 3.54 to 3.81 Å, where Zn had 2 As at 2.28 Å and 3 K at 3.54 Å, and lies 2.8 Å off the site, and one K atom has moved 2.6 Å away from the defect's site. At a charge of +1, it has 4 As at 3.29 to 3.64 Å, 2 Zn at 3.41 Å and 5 K at 3.55 to 3.99 Å, where Zn had 2 As at 2.28 Å and 3 K at 3.54 Å, and lies 3.2 Å off the site, and one K atom has moved 3.0 Å away from the defect's site, and two As have formed a bond of 2.66 Å. At a charge of +2, with one unpaired electron and 75% of the atoms' spin on two As, it has 4 As at 3.36 to 3.56 Å, 2 Zn at 3.39 Å and 4 K at 3.61 to 3.90 Å, where Zn had 2 As at 2.28 Å and 3 K at 3.54 Å, and lies 3.3 Å off the site, and one K atom has moved 3.2 Å away from the defect's site, and two As have formed a bond of 2.44 Å.", "At a charge of −1 it or the atoms near it can rearrange, but the best such structure that was found misses being stable by 0.02 eV where it comes nearest: it has 2 As at 3.20 to 3.47 Å, 4 K at 3.52 to 3.72 Å and 2 Zn at 3.64 to 3.84 Å, where Zn had 2 As at 2.28 Å and 3 K at 3.54 Å, and lies 2.4 Å off the site, and one K atom has moved 2.4 Å away from the defect's site.", "Not every starting structure settled in the search for a distortion that traps an electron at a charge of +1, so a lower state at a charge of 0 may have been missed.", "With the Fermi level less than 0.29 eV above the valence-band top its energy is below zero, so it would form until it had pushed the Fermi level back.", "The size correction reaches 1.7 eV, so the energy at a charge of +3 is less sure. At a charge of 0, +1 and +2 it has moved so far that it is really an interstitial beside a vacancy. This K has no valence electron left to give once the defect's charge is −1, so at +1 the further holes are on the host's atoms. Only the nearest neighbours are listed, so longer bonds may be left out."], "on_the_method": {"known_error": "This sort of defect wasn't checked systematically, but donors' levels deeper than 0.1 eV were 0.4 eV from measured ones on average, and anion vacancies' 0.6 eV; formation energies were 0.5 eV off for Schottky and Frenkel pairs, nearly all in halides, and a like calculation of neutral oxygen vacancies was 0.8 eV off."}}, "run_times": {"this_property": ["Our DFT code, r²SCAN single point, 2 runs (7 atoms): 5 s (32 k-points) and 8 s (196 k-points) on 4 vCPUs (AMD EPYC).", "Our DFT code, r²SCAN single point with band energies, 3 runs (7 atoms, 32 k-points): from 6 s (bands at 12 k-points) to 10 s (bands at 47 k-points) on 4 vCPUs (AMD EPYC), summing to 23 s.", "Our DFT code, HSE06 single point (7 atoms, 64 k-points): 46 s on 16 vCPUs (AMD EPYC).", "Our DFT code, r²SCAN single point with band energies (7 atoms, 108 k-points, bands at 4 k-points): 6 s on 4 vCPUs (AMD EPYC).", "Our DFT code, r²SCAN DFPT Γ-point phonons, permittivity and Born charges with their ground state (7 atoms, 108 k-points, further k-points of its own for the field's response): 30 s on 16 vCPUs (AMD EPYC).", "pydefect, finite-size charge corrections, 18 runs: 2 to 4 s each on 4 vCPUs, summing to 50 s.", "Its runs, timed or not, include those on the perfect crystal, and any on an element, but not those behind its hull of competing phases."]}}